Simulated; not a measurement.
{"material": "amorphous W₃₃Ni₂₅P₂₅B₁₇", "nominal_atomic_percent": {"B": 17.0, "Ni": 25.0, "P": 25.0, "W": 33.0}, "how_its_cells_were_made": "The learned potential PET-MAD-S 1.6 cooled 6 melts of about 100 atoms (starting temperature 4100 to 4500 K) at 110 to 120 K/ps, with its pressure corrected to DFT's, to 45% of their starting temperature, and then to 300 K in a few ps. VASP, in r²SCAN at one k-point, without spin, then relaxed each glass's atoms and volume at 0 K. So fast a quench leaves more disorder than a real glass has, and the composition may really crystallise or unmix.", "cell": "Number 2 of 5. One cell's values scatter about the glass's.", "atoms_in_the_cell": {"B": 17, "Ni": 25, "P": 25, "W": 33}, "structure": {"method": "A learned potential's quench, relaxed in r²SCAN by VASP.", "cubic_cell_side_angstrom": 10.798, "positions_angstrom": {"B": [[10.58, 9.84, 5.58], [3.57, 4.56, 5.52], [4.57, 4.26, 7.2], [1.56, 9.69, 5.38], [10.61, 10.1, 8.35], [8.74, 8.36, 10.29], [8.22, 5.21, 1.86], [1.85, 3.52, 3.25], [9.72, 8.51, 6.38], [2.21, 7.21, 3.45], [3.5, 3.76, 3.86], [6.4, 5.83, 4.74], [4.85, 2.67, 3.22], [8.23, 4.13, 9.61], [8.75, 3.24, 8.22], [5.52, 2.85, 7.38], [1.6, 6.88, 7.01]], "Ni": [[2.78, 5.18, 7.27], [10.67, 1.53, 1.29], [6.41, 7.53, 7.59], [10.32, 6.99, 7.67], [0.99, 8.29, 2.09], [0.91, 8.85, 7.11], [3.12, 10.37, 6.78], [9.56, 4.62, 6.84], [8.86, 8.94, 8.34], [6.91, 7.49, 10.06], [2.99, 8.49, 9.95], [2.46, 9.54, 3.6], [0.75, 2.17, 4.4], [4.98, 5.98, 6.25], [7.15, 6.87, 1.57], [3.83, 5.77, 10.37], [0.67, 0.62, 9.66], [1.13, 3.58, 6.44], [7.95, 4.54, 4.89], [8.89, 6.51, 3.35], [9.33, 1.0, 8.22], [4.72, 9.71, 8.88], [4.87, 1.02, 4.57], [3.78, 7.3, 7.98], [0.01, 2.97, 8.51]], "P": [[0.72, 5.24, 7.89], [2.47, 0.67, 4.84], [5.84, 0.14, 2.61], [5.12, 0.79, 9.79], [5.37, 6.18, 8.93], [0.36, 10.18, 0.99], [8.99, 1.13, 10.57], [6.86, 0.01, 5.36], [10.06, 2.53, 6.45], [1.41, 3.21, 1.23], [2.0, 9.94, 8.72], [3.5, 1.47, 0.32], [2.05, 2.23, 8.69], [7.05, 8.86, 2.65], [10.1, 5.45, 4.86], [10.1, 3.97, 10.29], [10.52, 6.55, 1.83], [4.34, 8.55, 3.54], [5.02, 6.15, 1.43], [8.33, 6.54, 8.42], [5.17, 8.75, 0.01], [9.63, 2.11, 3.17], [4.81, 8.93, 6.78], [1.75, 6.78, 10.43], [7.48, 10.66, 8.22]], "W": [[4.24, 3.2, 9.3], [4.29, 6.02, 3.76], [9.24, 0.79, 5.09], [2.98, 7.76, 5.56], [9.24, 8.59, 1.58], [8.35, 0.28, 2.05], [9.02, 6.08, 10.74], [8.63, 9.12, 4.47], [1.7, 4.44, 9.95], [7.12, 2.05, 3.65], [5.53, 3.62, 5.17], [8.28, 6.87, 5.96], [2.93, 1.69, 2.7], [7.1, 2.17, 9.31], [0.81, 0.74, 6.81], [0.15, 10.51, 3.35], [3.41, 7.92, 1.48], [8.4, 3.15, 1.06], [5.48, 0.7, 7.19], [10.51, 4.27, 2.66], [7.17, 10.06, 10.53], [5.9, 1.93, 1.07], [1.7, 5.27, 4.59], [0.22, 8.66, 10.01], [0.29, 7.84, 4.67], [7.61, 2.34, 6.51], [3.95, 3.8, 1.31], [6.39, 4.82, 10.66], [6.36, 4.4, 2.65], [2.1, 5.67, 1.8], [3.35, 2.35, 6.61], [6.88, 4.65, 7.73], [6.12, 8.03, 4.98]]}}, "density": {"method": "The volume that VASP's r²SCAN gave after the learned potential's quench.", "known_error": "Against 31 measured amorphous metals it was 3% high on average, and its root-mean-square error in a change was 9%.", "g_per_cm3": 11.2}, "resistivity": {"method": "Calculated by the Kubo–Greenwood formula, in r²SCAN without spin, by our plane-wave PAW DFT code, at 500 eV on a shifted 3×3×3 mesh. The formula's delta function is broadened to a half-width of 0.1 eV at 1/e of its height. The conductivity is averaged over the axes. The structure is VASP's relaxed one, with no thermal motion, so the temperature enters only by the Fermi function. Spin–orbit coupling, localisation beyond the cell, and a real sample's impurities, voids and surfaces are left out.", "known_error": "It narrowly missed our bar on 93 measured amorphous metals with under 40% of Mn, Fe and Co. It was about 10% low on average, and the root-mean-square error of the logarithm was 26% (32% among films), against 53% for one constant. By a split made afterwards, the 71 that are based on transition metals give 21% against 28%, with 83% of clearly different pairs in the right order, where our bar is 85%. All ten that measure over 300 µΩ cm came out at 0.4 to 0.7 of that. Only one of the 93 held nitrogen, and none was a boride or phosphide of an early transition metal.", "cautions": ["Some of these results are doubtful; see the notes after them."], "at_300_k_microohm_cm": 239.0, "at_other_broadenings_microohm_cm": {"0.05 eV": 292.0, "0.2 eV": 218.0, "0.4 eV": 194.0}, "notes_on_the_results": {"cautions": ["In this cell, the program found no broadening at which the conductivity is level at 300 K.", "Halving or doubling the broadening changes it by over a fifth, so it isn't converged.", "The ten checked alloys that were calculated at over 200 µΩ cm came out at 0.5 to 1.4 of their measured values, and mostly too low."]}}, "density_of_states": {"method": "Our sums over the same levels, in r²SCAN without spin, by our plane-wave PAW DFT code, each broadened by exp(−x²/s²) with s = 0.15 eV, and counting both spins.", "known_error": "It wasn't checked against measurements. A measured Sommerfeld coefficient is larger than the bare one, by the electrons' coupling to vibrations and spins.", "at_the_fermi_level_per_ev_and_atom": 0.42}, "run_times": ["r²SCAN ground state and Kubo–Greenwood sums in our DFT code (100 atoms): 165 s on 16 vCPUs (AMD EPYC)."]}